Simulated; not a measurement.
{"formula": "K4Ru2OCl10", "space_group": "I4/mmm", "property": "large polarons", "method": {"name": "r²SCAN+rVV10, by Fröhlich's model and Feynman's solution of it, from the band masses, the Born charges and the vibrations at Γ, with the response to a field in r²SCAN", "program": "dft", "known_error": "In our tests on six simple semiconductors and halides, the electrons' coupling lay within 20% of the value that follows from measurements in five (listed by Devreese, arXiv:cond-mat/0004497) and was half of it in CuCl (whose measured phonon we took from memory), and holes, edges of d or f bands and compounds of Pb, Bi or Po weren't tested."}, "notes": ["Masses are in electron masses, at the polar phonons' energy from each band edge, and α is the Fröhlich coupling. The model leaves out short-range forces, which can trap a carrier whatever its α.", "Here k is in the reciprocal vectors of the cell that is given."], "caution": "Some of these results are doubtful; see the notes after them.", "values": {"electron_frohlich_coupling": null, "electron_polaron_binding_meV": null, "electron_polaron_mass_m_e": null, "hole_frohlich_coupling": null, "hole_polaron_binding_meV": null, "hole_polaron_mass_m_e": null, "mean_longitudinal_polar_phonon_meV": 18}, "structure": {"cell": {"a": 7.055, "c": 16.827}, "sites": [["K", "4c", 0, 0.5, 0], ["K", "4d", 0, 0.5, 0.25], ["Ru", "4e", 0, 0, 0.1059], ["O", "2a", 0, 0, 0], ["Cl", "4e", 0, 0, 0.2436], ["Cl", "16m", 0.2381, 0.2381, 0.114]], "relaxed_in": "r²SCAN+rVV10", "starting_structure": "a calculated one from the Materials Project"}, "ground_state": {"method": "r²SCAN+rVV10", "program": "dft", "energy_above_hull_meV_per_atom": 0, "magnetic_order": "none"}, "notes_on_the_results": {"notes": ["ε∞ is 3.92 and ε₀ is 7.00, and 1/ε∞ − 1/ε₀, as a mean over directions, is 0.118. The longitudinal polar modes that screen most lie between 10 and 42 meV. One mean stands for them only roughly.", "Electrons, at a point near k = (0.37, 0.01, 1): the conductivity mass is 5.5, and α uses ⟨√m⟩² = 7.8. Summed over the polar modes, α is 9.66, and with a mean phonon of 18 meV the length √(ħ/2mω) is 5.2 Å. The polaron is bound by 231 meV, and its mass is 420. By direction and band, the masses run from about 5.3 to 33 or more, so one mass stands for them only roughly. The polaron's binding and mass are unsure, since so strongly coupled a carrier may well trap itself and hop, which a large polaron's model doesn't describe. None of these numbers for the electrons counts as a value, since their band is so far from a parabola that the fitted conductivity mass may be far too light, and since in r²SCAN+rVV10 another valley at a point near k = (0.49, 0.49, 0), or a flat stretch of the band, lies within 0.05 eV of their edge, and the model leaves that out.", "Holes, at the zone-boundary point k = (0.5, 0.5, 0): the conductivity mass is 2.8, and α uses ⟨√m⟩² = 3.6, over 2 bands. Summed over the polar modes, α is 5.69, and with a mean phonon of 19 meV the length √(ħ/2mω) is 7.5 Å. The polaron is bound by 117 meV, and its mass is 85. With the band's anisotropy, the coupling is taken to add to the polaron's mass as α = 7.95 would in a round band. The bands' mixing, which is left out, would make the polaron heavier. By direction and band, the masses run from about 1.5 to 290 or more, so one mass stands for them only roughly. The polaron's binding and mass are unsure, since so strongly coupled a carrier may well trap itself and hop, which a large polaron's model doesn't describe. None of these numbers for the holes counts as a value, since in some directions their band turns back short of the energy at which its mass is fitted, which can make the conductivity mass several times too light.", "With so narrow a calculated gap, ε∞ and a light band's mass can be far off, and the polarons' values with them.", "The remaining notes are on the crystal's structure and ground state.", "At its size, the gap in r²SCAN+rVV10 is typically 20 to 40% too narrow, by our tests, and can be under half the real one."]}, "run_times": {"this_property": ["r²SCAN+rVV10 finite-difference Γ-point phonons with their ground state (17 atoms, 147 k-points): 2.4 min on 16 vCPUs (AMD EPYC).", "r²SCAN DFPT permittivity and Born charges with their ground state (17 atoms, 147 k-points, further k-points of its own for the field's response): 31 s on 16 vCPUs (AMD EPYC).", "r²SCAN+rVV10 single point with band energies, 2 runs (17 atoms, 75 k-points): 9 s (bands at 42 k-points) and 17 s (bands at 197 k-points) on 16 vCPUs (AMD EPYC).", "r²SCAN+rVV10 single point with band energies, 3 runs (17 atoms, 75 k-points): from 15 s (bands at 4 k-points) to 21 s (bands at 6 k-points) on 4 vCPUs (Intel Xeon), summing to 54 s.", "Together these used 57 vCPU-minutes."]}}